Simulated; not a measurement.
{"film": "amorphous In–Ga–Zn oxide (In:Ga:Zn = 1:1:2)", "defect": "one H in an oxygen vacancy", "method": "Plane-wave PAW DFT in VASP 6.6.1, with the potentials In_d, Ga_d_GW, Zn, O and H, at 450 eV, in a periodic amorphous cell of about 72 metal atoms, made self-consistent at the one k-point (¼, ¼, ¼). Each run begins with a rough one in PBEsol, which in a charged cell gives a BRMIX warning, as it starts from neutral atoms. Every run is a single point at a structure that r²SCAN relaxed in our DFT code, in a cell that a learned potential had quenched. A defect's structure is a minimum from a search about one site. It needn't be the lowest there, nor its charge the stable one. The cell has one defect for about 100 O, and a uniform background cancels any charge. Its O are matched to the perfect film's by the least movement, which also names any vacant site, and a distance from the defect is from the nearest of that site and its H. r²SCAN and LAK are meta-GGAs, and HSE06 is a screened hybrid. A quadrupole coupling, as NMR sees it, is C_Q = eQV_zz/h, where V_zz is the largest principal value in size of the electric field gradient at the nucleus, with the atoms at rest and no spin. η is that tensor's asymmetry, from 0 to 1, and near 1 the sign of C_Q means little. Q is 2.85783 for ²H, −25.58 for ¹⁷O, 772 for ¹¹⁵In, 107 for ⁷¹Ga and 122 for ⁶⁷Zn, in mb (Pyykkö, Mol. Phys. 116, 1328, 2018), the last good to 8%. The cores are frozen, so their polarisation is left out. The atoms described are any H, any hydroxyl's O, the nearest metal to any H on metal and, where electrons are trapped, the nearby metal or pair of metals whose spheres gain most s electrons in r²SCAN. Beside an H, those must also match the metals that hold the electrons in our DFT code. If that leaves no O or no metal, the most changed one is added, which is that within 4 Å whose 1s level the defect moves most, up or down. In, Ga and Zn count as bonded to O within 2.65, 2.35 and 2.5 Å, and to H within 2.45, 2.2 and 2.25, and H to O within 1.3.", "film's_making": "The film is modelled by 8 cubic, periodic and stoichiometric cells of 162 atoms, with no surface and no hydrogen of their own. A learned potential cooled each from a melt, at 30 K/ps from 1,900 to 700 K, at no pressure. Most compositions were cooled more slowly, but those like this one then tend to crystallise. r²SCAN relaxed the cells to zero pressure, though a cube keeps a shear stress of about 1 GPa, and aged them: it put a vacancy (neutral, and +2) or a proton at each O, or a hydride beside each metal atom, relaxed, undid that and relaxed again, and kept any form that was over 0.04 eV lower with no O–O or metal–metal bond. A wider search can still find lower ones. A sputtered or ALD film isn't made so, and its structure may differ.", "known_errors": "Against PySCF's r²SCAN with all electrons in 11 small molecules, the gradients at In, Ga and Zn were on average 10 to 12% too small with the usual potentials, and 2 to 4% with semicore ones, which free the next s and p shells. With either they were about 4% too small at O, and 3% too large at H. In four cells of amorphous InGaZnO₄, semicore potentials raised In's by 10%, Ga's by 9% and Zn's by 4%. No value here is corrected for that. In five defects' cells with the usual potentials, a cutoff of 600 eV or four k-points moved an element's in r²SCAN by under 1% on average. No larger cell was tried, and no second code has repeated a film.", "lab_check": "Against seven measured couplings of Zn, Ga and O in crystalline oxides and hydroxides, r²SCAN's median miss was 20%, which misses our bar of 15%, LAK's 20% and HSE06's 18%. r²SCAN's were 20 to 26% too small at three Ga, 43% at the one Zn, and up to 17% too large at three O. With semicore potentials, which we tried afterwards, its median miss was 18%. We found none at In or H, or in a film.", "series": "Quadrupole couplings: single H atoms in oxygen vacancies in amorphous In–Ga–Zn oxide (In:Ga:Zn = 1:1:2)", "cell": {"name": "cell 1, site 132", "atoms_with_no_defect": "In18 Ga18 Zn36 O90", "side_Å": 12.81, "film's_density_g/cm³": 5.67}, "charge": "−1", "hydrogen_is": "H on metal", "metals_about_the_vacant_site_in_the_perfect_film": "Ga2Zn", "atoms_within_4_Å_of_the_defect_or_described_below,_by_their_numbers_in_this_cell,_xyz_in_Å": "the vacant site: 0.04 0.00 0.23; H 161: 0.00 0.00 0.00; Ga 18: 0.23 1.52 -0.23; Zn 64: -1.62 -0.97 0.56; O 101: -0.44 -2.39 0.09; O 95: -1.54 -0.03 2.32; O 141: 1.88 1.75 -1.11; O 74: -2.79 0.32 -0.47; O 113: 0.23 2.69 1.17; O 123: -0.82 2.42 -1.50; O 158: 1.33 -1.62 -2.15; Zn 63: 2.03 0.14 -2.22; In 14: 0.36 -0.45 3.19; O 151: 2.06 -1.11 2.20; Zn 51: -2.37 -0.21 -2.19; Ga 22: 2.98 0.59 2.05; In 3: -1.30 2.29 2.55; Zn 68: -2.59 2.36 -0.63; O 127: 3.78 0.14 0.39; O 147: 0.18 1.49 3.88; Zn 40: -0.34 -3.74 1.42; O 93: 0.89 1.37 -3.65", "about_this_form": ["A wider search in r²SCAN has since found a lower form at this site and charge.", "In r²SCAN this form's highest filled level lies over the conduction edge or within 0.3 eV of it, so in a larger cell the band may take its electrons.", "Its H is bonded as at charge +1, and metals nearby trap the two further electrons. Except in Ga-rich films with no In, such forms nearly always lie over their site's form at +1 in HSE06, even with the Fermi level at the conduction edge.", "The film doesn't go back once this defect is undone, so its changes include a lasting rearrangement."], "nuclei": [{"nucleus": "²H of atom 161", "is": "an H on metal", "neighbours_(and_how_many_O_each_metal_has)": "Ga at 1.55 Å (3 O), Zn at 1.97 Å (4 O); nearest O at 2.44 and 2.79 Å", "C_Q_MHz": {"r²SCAN": 0.08, "LAK": 0.083, "HSE06": 0.08}, "η": {"r²SCAN": 0.11, "LAK": 0.1, "HSE06": 0.11}}, {"nucleus": "¹⁷O of atom 158", "is": "the most changed O within 4 Å", "neighbours_(and_how_many_O_each_metal_has)": "Zn at 1.90 Å (4 O), Zn at 1.91 Å (4 O), Zn at 1.97 Å (4 O)", "from_the_defect_Å": 3.0, "in_the_perfect_film": "Zn at 1.95 Å (4 O), Zn at 2.00 Å (4 O), Zn at 2.00 Å (4 O), Ga at 2.01 Å (5 O)", "moved_from_there_Å": 0.3, "in_the_perfect_film_in_r²SCAN": {"C_Q_MHz": 2.41, "η": 0.52}, "C_Q_MHz": {"r²SCAN": 4.67, "LAK": 4.46, "HSE06": 4.76}, "η": {"r²SCAN": 0.37, "LAK": 0.37, "HSE06": 0.38}}, {"nucleus": "⁷¹Ga of atom 18", "is": "the nearest metal to an H on metal", "neighbours": "O at 1.83, 1.88 and 1.89 Å; H at 1.55 Å; nearest metal In at 2.89 Å", "from_the_defect_Å": 1.55, "in_the_perfect_film": "O at 1.79, 1.81, 1.86 and 1.87 Å; nearest metal In at 2.81 Å", "moved_from_there_Å": 0.22, "in_the_perfect_film_in_r²SCAN": {"C_Q_MHz": 15.8, "η": 0.55}, "C_Q_MHz": {"r²SCAN": -23.1, "LAK": -23.0, "HSE06": -23.5}, "η": {"r²SCAN": 0.62, "LAK": 0.62, "HSE06": 0.63}}, {"nucleus": "⁷¹Ga of atom 22", "is": "a metal with a share of the trapped electrons", "neighbours": "O at 1.90, 1.93 and 2.06 Å; nearest metal Zn at 2.67 Å", "from_the_defect_Å": 3.5, "in_the_perfect_film": "O at 1.85, 1.88, 1.95, 1.96 and 2.01 Å; nearest metal Zn at 2.80 Å", "moved_from_there_Å": 3.21, "s_electrons_gained_in_r²SCAN": 0.23, "in_the_perfect_film_in_r²SCAN": {"C_Q_MHz": -11.8, "η": 0.82}, "C_Q_MHz": {"r²SCAN": 21.0, "LAK": 21.5, "HSE06": 21.7}, "η": {"r²SCAN": 0.84, "LAK": 0.91, "HSE06": 0.94}}], "other_atoms_within_4_Å": {"columns": "the atom (and its neighbours), its distance from the defect in Å, C_Q in MHz in the perfect film in r²SCAN, the same here in r²SCAN, LAK and HSE06, and η here in r²SCAN", "rows": ["Zn 64 (4 O and 1 H, was 4 O) 1.95 22.1 -20.0 -20.4 -21.0 0.59", "O 101 (InZn2, was InGaZn) 2.44 3.03 5.76 5.44 5.91 0.64", "O 95 (In2Zn2) 2.62 -1.89 -2.60 -2.51 -2.65 0.56", "O 141 (InGaZn2) 2.80 -2.87 2.24 2.22 2.29 0.52", "O 74 (InZn3) 2.85 -2.38 -2.29 -2.29 -2.31 0.88", "O 113 (InGaZn) 2.85 5.40 5.49 5.17 5.84 0.17", "O 123 (InGaZn) 2.96 4.96 4.93 4.60 5.14 0.45", "Zn 63 (4 O) 3.01 20.3 31.9 32.6 32.7 0.59", "In 14 (4 O, was 5 O) 3.01 -330 -268 -264 -280 0.66", "O 151 (InGa2) 3.03 5.83 5.82 5.45 5.93 0.46", "Zn 51 (3 O) 3.24 46.9 47.1 47.7 -49.6 0.98", "In 3 (6 O) 3.52 173 192 190 204 0.15", "Zn 68 (4 O) 3.56 -10.7 -12.6 -12.9 -13.1 0.78", "O 127 (Ga2Zn) 3.75 4.76 5.25 4.89 5.37 0.92", "O 147 (In2Zn2) 3.94 -1.90 1.94 1.81 2.13 0.73", "Zn 40 (4 O) 3.95 -15.4 -15.5 -15.6 -16.3 0.56", "O 93 (InGa2Zn, was InGa2) 4.00 -4.00 -3.94 -3.77 -4.08 0.98"]}, "run_times": ["r²SCAN ground state, with core levels and field gradients, in VASP, 2 runs (162 atoms): 581 to 706 s each on 16 vCPUs (AMD EPYC).", "LAK ground state, with core levels and field gradients, in VASP (162 atoms): 746 s on 16 vCPUs (Intel Xeon).", "HSE06 ground state, with core levels and field gradients, in VASP (162 atoms): 1,751 s on 16 vCPUs (AMD EPYC)."]}